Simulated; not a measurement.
{"formula": "MgV2O4", "space_group": "I4_1/a", "property": "a calculation that gave no result", "of": {"calculation": "a slab", "settings": {"faces": 3, "most_electrons": 3000, "hybrid_electrons": 1650, "states": true, "thickness": 12, "hybrid": true}, "face": "(0 0 1)", "cut": "1 of 2"}, "method": {"name": "a slab, for the crystal as relaxed in r²SCAN+U (U = 1 eV on V)", "program": "dft"}, "notes": ["The remaining notes are on the crystal's structure and ground state.", "In our tests on oxides, the gap in r²SCAN with a U missed measured ones by 0.5 eV on average, and was about as often too wide as too narrow.", "r²SCAN+U can choose the wrong magnetic order, or give one to a crystal that really has none.", "With a U, an order of the d orbitals can distort a crystal far more than it really does."], "structure": {"origin_choice": 2, "cell": {"a": 5.991, "c": 8.342}, "sites": [["Mg", "4a", 0, 0.25, 0.125], ["V", "8d", 0, 0, 0.5], ["O", "16f", 0.0083, 0.0189, 0.7396]], "relaxed_in": "r²SCAN+U (U = 1 eV on V)", "starting_structure": "a measured one from the Crystallography Open Database"}, "ground_state": {"method": "r²SCAN+U", "program": "dft", "energy_above_hull_meV_per_atom": 0, "magnetic_order": "antiferromagnetic"}, "notes_on_the_results": {"notes": ["The slab of (0 0 1) gave no values. A run needed more time or memory than it was given.", "The remaining notes are on the crystal's structure and ground state.", "The crystal's relaxation began in space group Fd-3m with 14 atoms in the primitive cell, and didn't keep that symmetry."]}, "run_times": {"this_calculation": ["The learned potential PET-OMat, first guess at the structure, which DFT may not use (28 atoms): 11 s on 4 vCPUs (AMD EPYC).", "The learned potential PET-OMat, screening and relaxations of candidate slabs, 4 runs: from 93 s (at most 96 atoms, 1 face) to 10 min (at most 200 atoms, 9 faces) on 16 vCPUs, summing to 16 min.", "r²SCAN+U single point, with its SCF unconverged (84 atoms, 16 k-points, spin-polarised, cell with vacuum): 65 min on 16 vCPUs (AMD EPYC).", "r²SCAN+U single point, with its SCF unconverged, 2 runs (140 atoms, 8 k-points, spin-polarised, cell with vacuum): 73 to 95 min each on 32 vCPUs (AMD EPYC).", "r²SCAN+U single point, unfinished (84 atoms, 16 k-points, spin-polarised, cell with vacuum): 5.0 h on 32 vCPUs (AMD EPYC).", "r²SCAN+U single point, 10 runs (spin-polarised): from 28 s (28 atoms, 54 k-points) to 82 min (84 atoms, 16 k-points, cell with vacuum) on 16 vCPUs, summing to 2.6 h.", "r²SCAN+U single point, 2 runs (28 atoms, spin-polarised): 93 s (48 k-points) and 3.0 min (40 k-points) on 4 vCPUs (AMD EPYC).", "r²SCAN+U single point, 4 runs (spin-polarised, cell with vacuum): from 15 min (140 atoms, 9 k-points) to 2.9 h (140 atoms, 15 k-points) on 32 vCPUs, summing to 5.5 h.", "r²SCAN+U single point, out of memory (140 atoms, 8 k-points, spin-polarised, cell with vacuum): 15 s on 32 vCPUs (AMD EPYC).", "r²SCAN+U relaxation in a fixed cell, 5 runs (spin-polarised): from 5.5 min (28 atoms, 40 k-points, 8 steps) to 51 min (84 atoms, 6 k-points, cell with vacuum, 9 steps) on 16 vCPUs (AMD EPYC), summing to 1.7 h.", "r²SCAN+U relaxation in a fixed cell, 4 runs (spin-polarised, cell with vacuum): from 35 min (140 atoms, 4 k-points, 8 steps) to 2.5 h (140 atoms, 4 k-points, 10 steps) on 32 vCPUs (AMD EPYC), summing to 6.8 h.", "r²SCAN+U relaxation in a fixed cell, with its SCF unconverged, 2 runs (140 atoms, spin-polarised, cell with vacuum): 25 min (4 k-points, 2 steps) and 2.9 h (12 k-points) on 32 vCPUs (AMD EPYC).", "r²SCAN+U relaxation in a fixed cell, with its SCF unconverged (84 atoms, 4 k-points, spin-polarised, cell with vacuum): 8.5 min on 16 vCPUs (AMD EPYC).", "r²SCAN+U relaxation in a fixed cell, out of memory (140 atoms, 12 k-points, spin-polarised, cell with vacuum): 27 s on 32 vCPUs (AMD EPYC).", "r²SCAN+U single point with band energies, 3 runs (140 atoms, spin-polarised, cell with vacuum): from 68 min (9 k-points, bands at 20 k-points) to 1.8 h (15 k-points, bands at 22 k-points) on 32 vCPUs, summing to 4.5 h.", "r²SCAN+U single point with band energies (28 atoms, 32 k-points, bands at 1 k-point, spin-polarised): 77 s on 4 vCPUs (AMD EPYC).", "HSE06 single point with band energies (28 atoms, 32 k-points, bands at 2 k-points, spin-polarised): 6.6 min on 16 vCPUs (Intel Xeon).", "HSE06 single point, with its SCF unconverged, 3 runs (84 atoms, spin-polarised, cell with vacuum): from 10 min (6 k-points) to 12 min (4 k-points) on 32 vCPUs (AMD EPYC), summing to 33 min.", "HSE06 single point, 3 runs (84 atoms, spin-polarised, cell with vacuum): from 3.1 h (4 k-points) to 5.4 h (6 k-points) on 32 vCPUs (AMD EPYC), summing to 12 h.", "Together these used 1382 vCPU-hours."]}}